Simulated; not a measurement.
{"formula": "V6InGa", "space_group": "Pm-3", "property": "optical response and colour of a metal", "method": {"name": "r²SCAN", "program": "dft", "known_error": "In our tests on 21 metals, its reflectance near 633 nm missed the measured one by 4 percentage points in the median, but by 19 to 28 in copper, TiN and AuAl₂, and in an earlier test by 38 in VN."}, "notes": ["The spectrum is that of independent particles, without local fields or spin–orbit coupling. The free electrons' damping isn't calculated, but taken as 0.1 eV. The transitions between bands are smeared by 0.1 eV, and their lifetimes, which would smooth peaks and dips, are left out.", "A reflectance is a flat surface's at normal incidence, and the colour is that of its mirror reflection in daylight. They and ε are means over polarisations. The film is free-standing and has that mean ε, and the sunlight is AM1.5G. The sphere is far smaller than the wavelength, and a value for a range is a mean over photon energy. The dip is the lowest clear local minimum from 390 to 750 nm, and its place is only rough.", "These are the figures of the magnetic order that is given, and can change much with that order. The plasma energy and colour can be far off if the moments are false. Its magnetic order, with its orbitals, has less symmetry than the structure, and so adds to any difference between polarisations. Domains, or warmth, would average that part out.", "The lowest plasmon is taken as the first energy at which ε₁ rises through zero with an ε₂ under 2, or under 5 if that zero is sharp. The strongest peak of energy loss can lie far higher. Over 8 eV ε₁ often grazes zero, so the plasmon can be many eV wide, and another zero could have counted. Its energy hasn't been tested against measurement.", "The remaining notes are on the crystal's structure and ground state.", "r²SCAN can give a metal moments that are too large, or that the real one lacks, and can choose the wrong order."], "caution": "The crystal's structure or ground state is in some doubt; see the notes after the results.", "values": {"unscreened_plasma_energy_of_free_electrons_eV": 1.7, "polarisation_of_plasmon_and_onset": "in the direction in which the crystal conducts best", "lowest_plasmon_eV": 18.23, "interband_onset_eV": null, "reflectance_percent": {"450 nm": 54, "550 nm": 57, "633 nm": 53, "650 nm": 53}, "permittivity_at_633_nm": {"ε1": 8.5, "ε2": 25}, "dip_in_reflectance": {"wavelength_nm": 700, "reflectance_percent": 53}, "interband_ε2": {"0.5 eV": 69, "0.75 eV": 47, "1 eV": 39, "1.25 eV": 34, "1.5 eV": 27, "2 eV": 25, "3 eV": 20, "5 eV": 9.0}, "colour_CIELAB": {"L*": 80, "a*": -3, "b*": 2, "C*": 3}, "sunlight_absorbed_by_an_opaque_piece_percent": 43, "daylight_through_a_10_nm_film_percent": 16, "width_of_hyperbolic_range_eV": null, "absorption_of_a_small_sphere_in_water_um2_per_um3": {"400 to 700 nm": 11, "700 to 1350 nm": 4.4}, "mean_interband_ε2_from_800_to_2500_nm": 42}, "structure": {"cell": {"a": 4.932}, "sites": [["V", "6f", 0.2573, 0, 0.5], ["In", "1a", 0, 0, 0], ["Ga", "1b", 0.5, 0.5, 0.5]], "relaxed_in": "r²SCAN", "starting_structure": "a guess, made by putting other elements into another crystal's structure, and relaxing or resizing it with learned potentials"}, "ground_state": {"method": "r²SCAN", "program": "dft", "energy_above_hull_meV_per_atom": 65, "magnetic_order": "antiferromagnetic"}, "notes_on_the_results": {"notes": ["The free electrons' plasma energy is 1.70 eV (2.0 at 55° from b, 1.5 at 35° from a and 1.5 at 45° from c). The plasmon is given for light polarised in the direction in which the crystal conducts best. That polarisation's ε₁ first rises through zero at 0.68 eV, but with an ε₂ of 43 that is too damped to count as a plasmon. The lowest zero that is sharp, or has little loss, is the plasmon at 18.23 eV.", "For light polarised in the direction in which the crystal conducts best, the ε₂ of the transitions between bands is already over 1 at 0.3 eV, the lowest energy that is looked at, so no onset is given. A clear window, in which it stays under 1 just above the plasmon, is looked for only where the plasmon lies under 5 eV.", "At 633 nm, depending on the polarisation, the reflectance runs from 50 to 55%, a contrast of 5 points.", "The absorption of a small sphere of it in water has no strong, clear peak between 0.5 and 5 eV, but rises to 58 μm² per μm³ by 5 eV. The sphere's plasmon needs ε₁ near −3.5 and a small ε₂.", "From 2.28 eV to 2.96 eV, ε₁ is negative for one polarisation and positive for another, and that is the widest of several such stretches. But to count as hyperbolic it has to be larger in size than ε₂ in both, and no such range is 0.05 eV wide. Within that stretch it comes nearest at 2.65 eV, where ε is −2.4 + 19i at 35° from a and 2.6 + 21i at 55° from a.", "The order of its spins splits polarisations that the structure makes alike, so its contrast between polarisations and any hyperbolic range may owe something to that order, and aren't given as values.", "The remaining notes are on the crystal's structure and ground state.", "In its magnetic order, a distortion strains the crystal by up to 0.9% and shifts atoms by up to 0.05 Å, which is averaged out in the structure that is given."]}, "run_times": {"this_property": ["r²SCAN single point with independent-particle optics (8 atoms, 686 k-points, 120 bands, k·p interpolation between the k-points, spin-polarised): 46 s on 16 vCPUs (AMD EPYC)."]}}